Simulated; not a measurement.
{"formula": "Ba4Ru3TaO12", "space_group": "R-3m", "property": "electric field gradients and quadrupole couplings", "method": {"name": "r²SCAN", "program": "dft", "known_error": "In our tests on 74 crystals, none a known magnet or with a U, 83 quadrupole couplings lay typically 10% from the measured ones, but small ones can be far off, and in four salts with nearly degenerate d orbitals Fe's Mössbauer splittings were mostly 1.6 to 3 times too large."}, "notes": ["The gradients are for atoms at rest. Vzz is the tensor's principal value of largest size. A coupling is the size of eQVzz/h, for the isotope's tabulated quadrupole moment Q (Stone, IAEA, INDC(NDS)-0833, 2021). A site's number counts its element's sites in the structure's order.", "Spin–orbit coupling is left out, which can move the gradients at and beside Ta. In our tests it moved some heavy elements' by next to nothing, and Bi's in Bi₂Se₃ by over half.", "The remaining notes are on the crystal's structure and ground state.", "The magnetic orders were compared without spin–orbit coupling, which is strong on Ru, and can change which is lowest.", "r²SCAN can choose the wrong magnetic order, or give one to a crystal that really has none."], "caution": "Some of these results are doubtful; see the notes after them.", "values": {"sites": {"Ba1": {"Vzz_1e21_V_per_m2": -1.78, "asymmetry": 0.85, "isotope": "137Ba", "quadrupole_coupling_size_MHz": 10.1, "highest_NQR_line_MHz": 5.65}, "Ba2": {"Vzz_1e21_V_per_m2": 5.93, "asymmetry": 0.4, "isotope": "137Ba", "quadrupole_coupling_size_MHz": 33.9, "highest_NQR_line_MHz": 17.4}, "Ru1": {"Vzz_1e21_V_per_m2": 9.51, "asymmetry": 0.16, "isotope": "101Ru", "quadrupole_coupling_size_MHz": 106, "highest_NQR_line_MHz": 31.6}, "Ru2": {"Vzz_1e21_V_per_m2": -13.8, "asymmetry": 0.56, "isotope": "101Ru", "quadrupole_coupling_size_MHz": 154, "highest_NQR_line_MHz": 43.7}, "Ta": {"Vzz_1e21_V_per_m2": 5.66, "asymmetry": 0.29, "isotope": "181Ta", "quadrupole_coupling_size_MHz": 434, "highest_NQR_line_MHz": 92.1}, "O1": {"Vzz_1e21_V_per_m2": -7.34, "asymmetry": 0.33, "Vzz_axis": "at right angles to c", "isotope": "17O", "quadrupole_coupling_size_MHz": 4.54, "highest_NQR_line_MHz": 1.34}, "O2": {"Vzz_1e21_V_per_m2": 5.69, "asymmetry": 0.32, "Vzz_axis": "along its bonds to Ru and Ta", "isotope": "17O", "quadrupole_coupling_size_MHz": 3.52, "highest_NQR_line_MHz": 1.04}}}, "structure": {"cell": {"a": 5.77, "c": 28.692}, "sites": [["Ba", "6c", 0, 0, 0.2138], ["Ba", "6c", 0, 0, 0.371], ["Ru", "3a", 0, 0, 0], ["Ru", "6c", 0, 0, 0.0878], ["Ta", "3b", 0, 0, 0.5], ["O", "18h", 0.1561, 0.8439, 0.9558], ["O", "18h", 0.1636, 0.8364, 0.5393]], "relaxed_in": "r²SCAN", "starting_structure": "a guess, made by putting other elements into another crystal's structure, and relaxing or resizing it with learned potentials"}, "ground_state": {"method": "r²SCAN", "program": "dft", "energy_above_hull_meV_per_atom": 0, "magnetic_order": "antiferromagnetic"}, "notes_on_the_results": {"notes": ["By Löwdin's projections, O1's p orbital along the axis of Vzz holds 1.75 electrons, and the two across it 1.57 each on average; O2's p orbital along the axis of Vzz holds 1.57 electrons, and the two across it 1.70 each on average. These counts move charge from anions to cations, so they compare only between sites with like neighbours, and to about 0.03 electron. In our tests an imbalance of under 0.2 electron followed the gradient poorly.", "The gradients are those of the magnetic state, whose order, uneven filling of the orbitals or slight distortion can give a site a gradient or an asymmetry that the structure's symmetry forbids. Where it makes a site's atoms differ, the largest is given. Vzz runs from −7.34 to −4.99 at O1, from +5.19 to +5.69 at O2, from −1.78 to −1.42 at Ba1, from +4.26 to +5.93 at Ba2 and from −13.8 to −7.3 at Ru2. An NQR line leaves out the hyperfine field of that order, which would split it.", "Where the asymmetry is near 1, Vzz's sign and axis say little.", "The remaining notes are on the crystal's structure and ground state.", "In its magnetic order, a distortion strains the crystal by up to 0.6% and shifts atoms by up to 0.02 Å, which is averaged out in the structure that is given.", "The ground state's band edges weren't searched for again with spin–orbit coupling, so its gap with that may be too wide.", "Without a U, the gap in r²SCAN of a compound with moments on an open d shell can be several times too narrow."]}, "run_times": {"this_property": ["r²SCAN single point with electric field gradients (40 atoms, 80 k-points, spin-polarised): 3.0 min on 16 vCPUs (AMD EPYC).", "r²SCAN single point (40 atoms, 80 k-points, spin-polarised): 3.4 min on 16 vCPUs (AMD EPYC).", "Together these used 1.7 vCPU-hours."]}}